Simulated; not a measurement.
{"formula": "AgTi2(PO4)3", "space_group": "R-3c", "property": "Seebeck coefficient against doping and temperature", "of": {"carriers": "holes"}, "method": {"name": "Boltzmann equation at a constant relaxation time, on HSE06's bands with spin–orbit coupling, as our own script fitted them to its levels and r²SCAN's", "program": "The DFT code and BoltzTraP2 26.3.1", "known_error": "In our only tests with gaps over 1 eV in r²SCAN, on three oxides and TiCoSb, whose gaps reach 2.2 eV, it fell short of all 14 measured coefficients, typically by a third."}, "notes": ["BoltzTraP2 interpolated the bands from 41 k-points that symmetry leaves distinct, and misses further points near the edges by about 3 meV.", "Each mass is that of one parabolic band with as many holes and the same conductivity or Seebeck coefficient.", "The values without an axis are for grains of all orientations side by side.", "While one sign of carrier conducts, the coefficient depends on how the relaxation time changes with energy, and not on its length. The second set of values has scattering in proportion to the density of states, which in doped crystals missed measurements by more, nearly always falling short, and sometimes had the wrong sign.", "Doping only moves the Fermi level in the static crystal's bands, which is crude at 10²¹ per cm³. Phonon drag and polarons are left out, and whether the crystal can be so doped or so heated isn't calculated.", "The remaining notes are on the crystal's structure and ground state.", "r²SCAN puts Cu's and Ag's filled d levels too high, so such a compound's gap is typically 0.8 to 1.5 eV too narrow, and can close."], "caution": "Some of these results are doubtful; see the notes after them.", "values": {"net_doping_per_cm3": [1e+18, 1e+19, 1e+20, 1e+21], "seebeck_coefficient_microvolt_per_K": {"300 K": [667, 470, 281, 131], "600 K": [770, 572, 374, 184], "900 K": [801, 603, 405, 206]}, "seebeck_coefficient_with_scattering_by_density_of_states_microvolt_per_K": {"300 K": [563, 365, 177, 51], "600 K": [690, 491, 296, 124], "900 K": [749, 551, 353, 164]}, "seebeck_coefficient_by_axis_microvolt_per_K": {"a": {"300 K": [672, 474, 286, 130], "600 K": [768, 569, 372, 180], "900 K": [798, 600, 401, 202]}, "c": {"300 K": [664, 467, 278, 132], "600 K": [772, 573, 376, 187], "900 K": [804, 605, 407, 209]}}, "conductivity_over_relaxation_time_1e18_per_ohm_m_s": {"300 K": [0.0084, 0.084, 0.8, 6.4], "600 K": [0.0056, 0.056, 0.55, 4.9], "900 K": [0.0042, 0.042, 0.42, 3.8]}, "conductivity_over_relaxation_time_by_axis_1e18_per_ohm_m_s": {"a": {"300 K": [0.005, 0.05, 0.48, 3.9], "600 K": [0.0034, 0.033, 0.33, 2.9], "900 K": [0.0025, 0.025, 0.24, 2.2]}, "c": {"300 K": [0.015, 0.15, 1.5, 11], "600 K": [0.01, 0.1, 1.0, 8.9], "900 K": [0.0077, 0.077, 0.76, 7.0]}}, "fermi_level_below_the_valence_band_top_eV": {"300 K": [-0.13, -0.07, -0.01, 0.07], "600 K": [-0.34, -0.22, -0.1, 0.03], "900 K": [-0.57, -0.39, -0.21, -0.02]}, "conductivity_mass_in_electron_masses": {"300 K": [3.3, 3.4, 3.5, 4.4], "600 K": [5.0, 5.0, 5.1, 5.7], "900 K": [6.7, 6.7, 6.8, 7.4]}, "seebeck_mass_in_electron_masses": {"300 K": [3.8, 3.9, 4.1, 5.1], "600 K": [4.3, 4.3, 4.3, 4.2], "900 K": [3.6, 3.6, 3.6, 3.4]}, "highest_power_factor_over_relaxation_time_1e10_W_per_m_K2_s": {"300 K": 11, "600 K": 17, "900 K": 16}, "doping_at_that_power_factor_per_cm3": {"300 K": 9e+20, "600 K": 1e+21, "900 K": 1e+21}, "seebeck_coefficient_at_that_power_factor_microvolt_per_K": {"300 K": 138, "600 K": 184, "900 K": 206}, "gap_of_these_bands_eV": 3.65}, "structure": {"cell": {"a": 8.536, "c": 22.074}, "sites": [["Ag", "6b", 0, 0, 0], ["Ti", "12c", 0, 0, 0.1455], ["P", "18e", 0.2859, 0, 0.25], ["O", "36f", 0.0269, 0.1981, 0.1935], ["O", "36f", 0.0285, 0.1935, 0.9098]], "relaxed_in": "r²SCAN", "starting_structure": "a calculated one from the Materials Cloud three-dimensional crystals database, as copied in the data set Massive Atomic Diversity"}, "ground_state": {"method": "r²SCAN", "program": "dft", "energy_above_hull_meV_per_atom": 0, "magnetic_order": "none"}, "notes_on_the_results": {"notes": ["The bands are r²SCAN's, corrected by a fit to HSE06's own levels at 21 k-points. Near the edges the fit misses a point that is left out of it by about 6 meV, on average.", "The bands have a gap of 3.65 eV, against a gap of 2.25 eV in r²SCAN with spin–orbit coupling.", "Within 0.3 eV of their top, the valence bands have maxima at Γ (one valley), at Γ (one valley, 0.07 eV lower), at a point near k = (0.33, 0, 0.03) (one valley, 0.20 eV lower) and at the zone-boundary point k = (0.5, 0, 0.5) (one valley, 0.29 eV lower). Here k is in the reciprocal axes of the conventional cell. Valleys with a barrier of under 15 meV between them count as one.", "The highest power factor is sought among the dopings of 10¹⁷ to 10²¹ per cm³ that give the coefficient the carriers' own sign, and leave the Fermi level within 0.5 eV of the gap. At 600 and 900 K it is still rising at one of those limits."]}, "run_times": {"this_property": ["r²SCAN+SOC single point with band energies, 4 runs (36 atoms, 25 k-points): from 16 s (bands at 4 k-points) to 54 s (bands at 35 k-points) on 16 vCPUs (AMD EPYC), summing to 2.1 min.", "Gaussian-process model of a hybrid's correction to the bands, 3 runs: 1 s each on 4 vCPUs (AMD EPYC), summing to 3 s.", "HSE06+SOC single point with band energies, 3 runs (36 atoms, 2×2×2 k-mesh, light settings): from 2.0 min (bands at 5 k-points) to 2.3 min (bands at 6 k-points) on 32 vCPUs (AMD EPYC), summing to 6.6 min.", "BoltzTraP2, band interpolation and Boltzmann transport (36 atoms, 23 bands, 41 irreducible k-points): 6 s on 4 vCPUs (AMD EPYC).", "BoltzTraP2, band interpolation and search for valleys (36 atoms, 23 bands, 41 irreducible k-points): 3 s on 4 vCPUs (AMD EPYC).", "Together these used 4.1 vCPU-hours."]}}